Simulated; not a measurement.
{"formula": "C16H21AlClN", "space_group": "P-1", "property": "Bader charges", "method": {"name": "r²SCAN+rVV10, with Bader's analysis of the density", "program": "our DFT code", "known_error": "In our tests on over 100 crystals, our DFT code's and VASP's mean charges of an element differed by 0.01 e in the median, and by about 0.3 e at most, in perchlorates, where our DFT code's match a calculation with all the electrons."}, "notes": ["Sites are numbered by element in the order of the structure's list, and are given only where an element's atoms differ by 0.05 e or more.", "A Bader charge is not an oxidation state: in a salt it's usually smaller, and in an alloy it also counts how the atoms share the space.", "Our own script averages the atoms' charges, and gives any maximum of the density on a bond between two like atoms of a non-metal or metalloid to those atoms.", "The remaining notes are on the crystal's structure and ground state.", "In a crystal of molecules, the gap in r²SCAN+rVV10 was typically 35 to 45% narrower than by G₀W₀ in our tests."], "structure": {"cell": {"a": 9.607, "b": 9.367, "c": 9.821, "alpha": 92.72, "beta": 113.38, "gamma": 108.58}, "sites": [["N", "2i", 0.2238, 0.2819, 0.3772], ["H", "2i", 0.0108, 0.1877, 0.1701], ["H", "2i", 0.051, 0.3839, 0.9447], ["H", "2i", 0.0352, 0.0649, 0.3008], ["H", "2i", 0.093, 0.2826, 0.505], ["H", "2i", 0.1668, 0.5454, 0.2394], ["H", "2i", 0.1217, 0.8653, 0.2514], ["H", "2i", 0.1734, 0.7307, 0.6095], ["H", "2i", 0.17, -0.0399, 0.5182], ["H", "2i", 0.2401, 0.4613, 0.5238], ["H", "2i", 0.2437, 0.2741, 0.0765], ["H", "2i", 0.1855, 0.1046, 0.6514], ["H", "2i", 0.2492, 0.752, 0.1221], ["H", "2i", 0.2865, 0.3606, 0.3327], ["H", "2i", 0.3303, 0.4826, 0.9586], ["H", "2i", 0.333, 0.0193, 0.6996], ["H", "2i", 0.3689, 0.1613, 0.9468], ["H", "2i", 0.371, 0.8987, 0.9695], ["H", "2i", 0.3895, 0.6561, 0.7903], ["H", "2i", 0.3433, 0.8021, 0.4359], ["H", "2i", 0.415, 0.7039, 0.5809], ["H", "2i", 0.4987, 0.9062, 0.6153], ["Al", "2i", 0.3895, 0.2197, 0.5397], ["C", "2i", 0.0115, 0.4026, 0.3279], ["C", "2i", 0.0446, 0.5007, 0.2328], ["C", "2i", 0.0781, 0.4588, 0.8705], ["C", "2i", 0.0996, 0.1481, 0.2515], ["C", "2i", 0.1432, 0.3596, 0.4421], ["C", "2i", 0.1458, 0.6538, 0.6823], ["C", "2i", 0.1758, 0.0777, 0.1741], ["C", "2i", 0.1767, 0.9304, 0.1853], ["C", "2i", 0.2345, 0.5141, 0.8785], ["C", "2i", 0.2454, 0.1598, 0.0874], ["C", "2i", 0.2478, 0.8665, 0.1127], ["C", "2i", 0.268, 0.6121, 0.7844], ["C", "2i", 0.2562, 0.061, 0.6079], ["C", "2i", 0.3163, 0.0966, 0.0147], ["C", "2i", 0.318, 0.9497, 0.0277], ["C", "2i", 0.4531, 0.8023, 0.5307], ["Cl", "2i", 0.4777, 0.5665, 0.2834]], "relaxed_in": "r²SCAN+rVV10", "starting_structure": "a measured one from the Crystallography Open Database"}, "values": {"mean_charges_e": {"N": -1.25, "H": 0.05, "Al": 2.4, "C": -0.09, "Cl": -0.84}, "charges_of_unlike_sites_e": {"H1": 0.06, "H2": 0.04, "H3": 0.05, "H4": 0.04, "H5": 0.06, "H6": 0.04, "H7": 0.06, "H8": -0.02, "H9": 0.07, "H10": 0.04, "H11": -0.02, "H12": 0.06, "H13": 0.42, "H14": 0.05, "H15": 0.01, "H16": 0.06, "H17": 0.06, "H18": 0.06, "H19": -0.01, "H20": -0.01, "H21": 0.02, "C1": -0.03, "C2": -0.07, "C3": -0.05, "C4": 0.28, "C5": 0.29, "C6": -0.04, "C7": -0.02, "C8": -0.04, "C9": -0.04, "C10": -0.05, "C11": -0.05, "C12": -0.04, "C13": -0.74, "C14": -0.04, "C15": -0.04, "C16": -0.76}, "mean_basin_volumes_Å3": {"N": 11.1, "H": 6.5, "Al": 4.9, "C": 11.3, "Cl": 34.1}}, "ground_state": {"method": "r²SCAN+rVV10", "program": "our DFT code", "energy_above_hull_meV_per_atom": 152, "magnetic_order": "none"}, "notes_on_the_results": {"notes": ["The basins leave out 2% of the cell, where the density is under 0.001 electrons per bohr³.", "The remaining notes are on the crystal's structure and ground state.", "Its volume ends 8% smaller than in the measured structure from which it began. The calculation leaves out thermal and zero-point expansion."]}, "run_times": {"this_property": ["Our DFT code, r²SCAN+rVV10 single point with Bader charges (80 atoms, 4×4×4 k-mesh): 49 s on 16 vCPUs (AMD EPYC)."]}}